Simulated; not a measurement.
{"formula": "BaYCuTe2Se", "space_group": "Cmcm", "property": "self-trapping of a carrier as a small polaron", "of": {"carrier": "hole"}, "method": {"name": "r²SCAN+rVV10 supercell at one k-point, searched from several distortions in PBEsol, with the carrier's self-interaction avoided by taking its energy from an orbital of the distorted, neutral cell and its forces from a run with a twentieth of it", "program": "VASP 6.6.1, with our DFT code for the permittivities", "known_error": "In 34 cases in oxides and halides, of which only three were free holes, it agreed with measurement on whether a carrier traps itself."}, "notes": ["A starting distortion around a single atom was calculated for Cu, Te and Se, and for no other element.", "Only a few of the crystal's bonds and sites were distorted, so a trap elsewhere isn't ruled out.", "The values leave out spin–orbit coupling.", "The remaining notes are on the crystal's structure and ground state.", "r²SCAN+rVV10 puts Cu's and Ag's filled d levels too high, so such a compound's gap is typically 0.6 to 1.1 eV too narrow, and can close.", "With spin–orbit coupling a gap in r²SCAN+rVV10 is usually too narrow, so it needn't be nearer the real one than the gap without."], "values": {"trapping_energy_eV": 0.0}, "structure": {"cell": {"a": 4.327, "b": 14.663, "c": 10.849}, "sites": [["Ba", "4c", 0, 0.2693, 0.25], ["Y", "4a", 0, 0, 0], ["Cu", "4c", 0, 0.5293, 0.25], ["Te", "8f", 0, 0.3595, 0.5609], ["Se", "4c", 0, 0.9383, 0.25]], "relaxed_in": "r²SCAN+rVV10", "starting_structure": "a calculated one from the Open Quantum Materials Database"}, "ground_state": {"method": "r²SCAN+rVV10", "program": "our DFT code", "energy_above_hull_meV_per_atom": 0, "magnetic_order": "none"}, "notes_on_the_results": {"notes": ["The supercell has 48 atoms, and its images lie 9.8 Å apart. In that cell, at one mean-value k-point, away from Γ, VASP relaxed six starting distortions with PBEsol, in which none bound the hole, and then the likeliest of them with r²SCAN+rVV10. In r²SCAN+rVV10, at that k-point, the undistorted cell's highest filled orbital is 45% on Cu, 32% on Te and 17% on Se, counting only what lies within spheres about the atoms.", "No self-trapped hole was found. From the likeliest starting structure it spread too far to count as localised in both functionals, even when the forces that it exerts on the atoms were artificially increased. So the trapping energy is given as 0. A large polaron, wider than the cell, isn't ruled out."]}, "run_times": {"this_property": ["Our DFT code, r²SCAN single point, 2 runs (12 atoms): 13 s (48 k-points) and 18 s (120 k-points) on 4 vCPUs (AMD EPYC).", "Our DFT code, r²SCAN single point with band energies (12 atoms, 80 k-points, bands at 71 k-points): 13 s on 16 vCPUs (AMD EPYC).", "Our DFT code, r²SCAN single point with band energies (12 atoms, 80 k-points, bands at 15 k-points): 19 s on 4 vCPUs (AMD EPYC).", "Our DFT code, r²SCAN DFPT Γ-point phonons, permittivity and Born charges with their ground state (12 atoms, 80 k-points, 240-point k-mesh for the density and further k-points of its own for the field's response): 2.9 min on 16 vCPUs (Intel Xeon).", "pydefect, finite-size charge corrections, 2 runs: 2 to 4 s each on 4 vCPUs (AMD EPYC)."]}}